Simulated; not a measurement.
{"formula": "HgZnTe2", "space_group": "P-4m2", "property": "Seebeck coefficient against doping and temperature", "of": {"carriers": "holes"}, "method": {"name": "Boltzmann equation at a constant relaxation time, on HSE06's bands with spin–orbit coupling, as our own script fitted them to its levels and r²SCAN's", "program": "The DFT code and BoltzTraP2 26.3.1", "known_error": "In our tests on 16 doped crystals with gaps under 1 eV in r²SCAN, it missed 66 measured coefficients by 20 μV/K in the median, and nine in ten by under 70."}, "notes": ["BoltzTraP2 interpolated the bands from 131 k-points that symmetry leaves distinct, and misses further points near the edges by about 1 meV.", "Each mass is that of one parabolic band with as many holes and the same conductivity or Seebeck coefficient. Those are of the holes alone, and count the undoped crystal's own among them.", "The values without an axis are for grains of all orientations side by side.", "While one sign of carrier conducts, the coefficient depends on how the relaxation time changes with energy, and not on its length. The second set of values has scattering in proportion to the density of states, which in doped crystals missed measurements by more, nearly always falling short, and sometimes had the wrong sign.", "Doping only moves the Fermi level in the static crystal's bands, which is crude at 10²¹ per cm³. Phonon drag and polarons are left out, and whether the crystal can be so doped or so heated isn't calculated.", "The remaining notes are on the crystal's structure and ground state.", "The ground state's two gaps alone don't show whether spin–orbit coupling has inverted the bands.", "Without spin–orbit coupling, a narrow gap in r²SCAN+rVV10 of a compound of Sb, Te, Hg or Tl can be too wide as well as too narrow.", "With spin–orbit coupling a gap in r²SCAN+rVV10 is usually too narrow, unless the bands are inverted, so it needn't be nearer the real one than the gap without."], "caution": "Some of these results are doubtful; see the notes after them.", "structure": {"cell": {"a": 4.439, "c": 6.341}, "sites": [["Hg", "1a", 0, 0, 0], ["Zn", "1c", 0.5, 0.5, 0.5], ["Te", "2g", 0, 0.5, 0.2717]], "relaxed_in": "r²SCAN+rVV10", "starting_structure": "a calculated one from the Materials Project"}, "values": {"net_doping_per_cm3": [1e+18, 1e+19, 1e+20, 1e+21], "seebeck_coefficient_microvolt_per_K": {"300 K": [339, 187, 94, 25], "600 K": [504, 317, 160, 52], "900 K": [462, 388, 210, 79]}, "seebeck_coefficient_with_scattering_by_density_of_states_microvolt_per_K": {"300 K": [214, 61, 47, 3], "600 K": [356, 180, 83, 12], "900 K": [-218, 243, 121, 24]}, "seebeck_coefficient_by_axis_microvolt_per_K": {"a": {"300 K": [325, 176, 92, 25], "600 K": [496, 309, 159, 52], "900 K": [455, 384, 209, 79]}, "c": {"300 K": [388, 218, 96, 25], "600 K": [526, 334, 164, 52], "900 K": [476, 396, 213, 80]}}, "conductivity_over_relaxation_time_1e18_per_ohm_m_s": {"300 K": [0.085, 0.69, 5.4, 44], "600 K": [0.061, 0.59, 5.3, 43], "900 K": [0.062, 0.54, 5.1, 42]}, "conductivity_over_relaxation_time_by_axis_1e18_per_ohm_m_s": {"a": {"300 K": [0.1, 0.76, 5.5, 44], "600 K": [0.065, 0.62, 5.4, 44], "900 K": [0.064, 0.56, 5.2, 43]}, "c": {"300 K": [0.057, 0.55, 5.2, 42], "600 K": [0.053, 0.53, 5.1, 42], "900 K": [0.057, 0.51, 4.9, 41]}}, "undoped_seebeck_coefficient_microvolt_per_K": {"600 K": -426, "900 K": -284}, "undoped_seebeck_coefficient_with_scattering_by_density_of_states_microvolt_per_K": {"600 K": -575, "900 K": -383}, "undoped_seebeck_coefficient_by_axis_microvolt_per_K": {"a": {"600 K": -426, "900 K": -288}, "c": {"600 K": -426, "900 K": -276}}, "undoped_conductivity_over_relaxation_time_1e18_per_ohm_m_s": {"600 K": 0.003, "900 K": 0.051}, "undoped_conductivity_over_relaxation_time_by_axis_1e18_per_ohm_m_s": {"a": {"600 K": 0.0032, "900 K": 0.054}, "c": {"600 K": 0.0026, "900 K": 0.046}}, "undoped_carriers_of_each_sign_per_cm3": {"600 K": 7100000000000000.0, "900 K": 1.4e+17}, "fermi_level_below_the_valence_band_top_eV": {"300 K": [-0.03, 0.04, 0.16, 0.48], "600 K": [-0.15, -0.02, 0.13, 0.47], "900 K": [-0.29, -0.11, 0.1, 0.46]}, "conductivity_mass_in_electron_masses": {"300 K": [0.33, 0.41, 0.52, 0.64], "600 K": [0.46, 0.48, 0.53, 0.65], "900 K": [0.52, 0.52, 0.55, 0.67]}, "seebeck_mass_in_electron_masses": {"300 K": [0.3, 0.4, 0.72, 0.83], "600 K": [0.55, 0.58, 0.73, 0.88], "900 K": [0.68, 0.69, 0.75, 0.92]}, "highest_power_factor_over_relaxation_time_1e10_W_per_m_K2_s": {"300 K": 4.8, "600 K": 15, "900 K": 28}, "doping_at_that_power_factor_per_cm3": {"300 K": 1e+20, "600 K": 2e+20, "900 K": 4e+20}, "seebeck_coefficient_at_that_power_factor_microvolt_per_K": {"300 K": 81, "600 K": 116, "900 K": 125}, "with_a_coefficient_of_at_least_100_microvolt_per_K": {"highest_power_factor_over_relaxation_time_1e10_W_per_m_K2_s": {"300 K": 4.6}, "doping_at_that_power_factor_per_cm3": {"300 K": 8e+19}, "seebeck_coefficient_at_that_power_factor_microvolt_per_K": {"300 K": 101}}, "gap_of_these_bands_eV": 0.67}, "ground_state": {"method": "r²SCAN+rVV10", "program": "dft", "energy_above_hull_meV_per_atom": 11, "magnetic_order": "none"}, "notes_on_the_results": {"notes": ["The bands are r²SCAN's, corrected by a fit to HSE06's own levels at 43 k-points. Near the edges the fit misses a point that is left out of it by about 2 meV, on average.", "The bands have a gap of 0.67 eV, against a gap of 0.29 eV in r²SCAN with spin–orbit coupling.", "Within 0.3 eV of their top, the valence bands have maxima at Γ (one valley) and at Γ (one valley, 0.13 eV lower).", "The undoped crystal's own electrons and holes change the coefficient by 10 μV/K or more up to 10¹⁸ per cm³ at 900 K, and the second set's often at heavier doping and lower temperature too. Those values hang on the gap, and on giving electrons and holes the same relaxation time.", "The undoped values hang on the gap, and the coefficient above all on the assumption that electrons and holes have the same relaxation time. At 600 K they hold only for a perfect crystal, since a real one's defects can outnumber so few carriers. At 300 K the gap is too wide for the sums to give them.", "The highest power factor is sought among the dopings of 10¹⁷ to 10²¹ per cm³ that give the coefficient the carriers' own sign, and leave the Fermi level within 0.5 eV of the gap. At 300 K its coefficient is under 100 μV/K in size, so the carriers' own conduction of heat would leave a poor thermoelectric.", "The remaining notes are on the crystal's structure and ground state.", "Another structure of this formula, one built by analogy in space group I-42d, lies 8 meV per atom below the crystal."]}, "run_times": {"this_property": ["r²SCAN single point, 2 runs (4 atoms): 7 s (72 k-points) and 8 s (294 k-points) on 4 vCPUs (AMD EPYC).", "r²SCAN single point with band energies, 2 runs (4 atoms, 245 k-points): 7 s (bands at 3 k-points) and 15 s (bands at 100 k-points) on 4 vCPUs (AMD EPYC).", "r²SCAN+SOC single point with band energies, 4 runs (4 atoms, 150 k-points): from 16 s (bands at 12 k-points) to 24 s (bands at 40 k-points) on 4 vCPUs (AMD EPYC), summing to 79 s.", "r²SCAN+SOC single point with band energies (4 atoms, 150 k-points, bands at 60 k-points): 10 s on 16 vCPUs (AMD EPYC).", "Gaussian-process model of a hybrid's correction to the bands, 3 runs: 1 s each on 4 vCPUs (AMD EPYC), summing to 3 s.", "HSE06+SOC single point with band energies, 2 runs (4 atoms, 75 k-points, light settings): 53 s (bands at 13 k-points) and 60 s (bands at 18 k-points) on 16 vCPUs (AMD EPYC).", "BoltzTraP2, band interpolation and Boltzmann transport (4 atoms, 8 bands, 131 irreducible k-points): 10 s on 4 vCPUs (AMD EPYC).", "BoltzTraP2, band interpolation and search for valleys (4 atoms, 8 bands, 131 irreducible k-points): 10 s on 4 vCPUs (AMD EPYC).", "Together these used 42 vCPU-minutes."]}}